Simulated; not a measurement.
{"formula": "NdPtSn", "space_group": "Pnma", "property": "relaxed structure and formation energy", "method": {"name": "r²SCAN", "program": "our DFT code", "known_error": "On compounds of trivalent lanthanides with 4f in the core in our tests, it missed measured volumes by 1.5% and five formation enthalpies by 0.1 eV per atom on average. Its competing phases and elements may have used any of our builds. Put on one zero, their energies agreed within 0.13 meV per atom in nine of ten, but about one magnetic run in fifty ended in another state."}, "notes": ["A learned potential took the relaxation's first steps, and DFT finished it. No distortion of lower symmetry was looked for, except any that an order of spins or orbitals brings, so the crystal may be unstable against one.", "The values with spin–orbit coupling rest on a further run, with no atom moved. All the others leave it out. In our tests on six compounds, our DFT code and VASP differed by 0.01 eV per atom on average in the coupling's effect on the formation energy. The coupling's change in the states at the Fermi level is from a coarse mesh of k-points, which in our tests left it up to 0.06 per eV per atom off.", "The hull is built from a list of measured and predicted phases of these elements, in the same method. Most of those were relaxed by a learned potential and then loosely by DFT, which in a few left the potential's cell as it was.", "The states at the Fermi level are averaged over about 0.1 eV.", "The formation energy is relative to double hcp Nd, fcc Pt and grey Sn.", "Nd is calculated as trivalent, with its 4f electrons held in the core, so their moment and levels are left out. Its PAW file is pslibrary's, regenerated with an added f projector that was set by agreement with VASP.", "Holding 4f in the core leaves false steps in formation energy from one lanthanide to the next. The energy above the hull mostly cancels these steps. r²SCAN puts grey tin, the reference for Sn, about 0.1 eV per atom too far below white tin, the metal (against the real difference in Mehl et al., arXiv:2010.07168). So a metal's formation energy can be about 0.1 eV too high for each Sn atom, as our fit to measured intermetallics also finds, with a wide scatter. That changes its energy above the hull only where elemental Sn is a competing phase. A frozen 4f shell overstates the lanthanides' contraction.", "Its values with spin–orbit coupling are our DFT code's without it, plus the changes that VASP finds in r²SCAN, since our DFT code can't add it with our PAW files that hold 4f electrons in the core."], "caution": "Some of these results are doubtful; see the notes after them.", "structure": {"cell": {"a": 7.465, "b": 4.626, "c": 8.06}, "sites": [["Nd", "4c", 0.0128, 0.25, 0.1956], ["Pt", "4c", 0.291, 0.25, 0.9095], ["Sn", "4c", 0.1767, 0.25, 0.5843]], "relaxed_in": "r²SCAN", "before_relaxation": {"source": "a calculated one from the Materials Project", "space_group": "Pnma", "cell": {"a": 7.463, "b": 4.629, "c": 8.06}, "sites": [["Nd", "4c", 0.0123, 0.25, 0.1954], ["Pt", "4c", 0.29, 0.25, 0.9092], ["Sn", "4c", 0.1766, 0.25, 0.5837]]}}, "values": {"formation_energy_eV_per_atom": -1.141, "energy_above_hull_meV_per_atom": 0, "band_gap_eV": 0.0, "states_at_fermi_level_per_eV_per_atom": 0.5, "unenhanced_sommerfeld_coefficient_mJ_per_K2_per_mol_of_atoms": 1.19, "density_g_per_cm3": 10.93, "volume_Å3_per_atom": 23.2, "magnetic_order_without_4f_moments": "none", "formation_energy_with_spin_orbit_eV_per_atom": -1.123, "band_gap_with_spin_orbit_eV": 0.0, "states_at_fermi_level_with_spin_orbit_per_eV_per_atom": 0.53, "dimensions_of_bonding": 3, "is_polar": false, "nearest_neighbours_Å": {"Pt–Sn": 2.72, "Nd–Pt": 3.1}, "neighbours": {"Nd": "6 Pt at 3.10 to 3.59 Å, 6 Sn at 3.24 to 3.40 Å and 4 Nd (2 at 3.83 and 2 at 3.92 Å)", "Pt": "4 Sn (2 at 2.72, 1 at 2.76 and 1 at 2.88 Å) and 6 Nd at 3.10 to 3.59 Å", "Sn": "4 Pt (2 at 2.72, 1 at 2.76 and 1 at 2.88 Å) and 6 Nd at 3.24 to 3.40 Å"}, "shortest_distances_of_other_pairs_Å": {"Sn–Sn": 3.76}, "lowest_mixture_of_other_formulas": [{"formula": "Nd2Pt2Sn", "space_group": "Immm", "share_of_atoms": 0.556, "formation_energy_eV_per_atom": -1.126, "structure_is_by_analogy": true}, {"formula": "NdPtSn2", "space_group": "Immm", "share_of_atoms": 0.444, "formation_energy_eV_per_atom": -0.895, "structure_is_by_analogy": true}], "energy_above_that_mixture_meV_per_atom": -118}, "measured": ["The measured magnetic order is antiferromagnetic, down to 0.5 K, from magnetisation and heat capacity, on a single crystal (Janoušová et al., Physica B Condensed Matter, 2003). The calculation holds the 4f electrons of Nd in the core, and so leaves out their moments.", "The measured Néel temperature is about 2.4 K, from the heat capacity, on a single crystal (Janoušová et al., Physica B Condensed Matter, 2003). The calculation holds the 4f electrons of Nd in the core, and so leaves out their moments.", "A real order can be non-collinear, or repeat over a longer distance than any of the few arrangements that are calculated."], "notes_on_the_results": {"notes": ["Another structure of this formula, one from the Materials Project in space group P-62m, lies 1 meV per atom below the crystal, which counts as a tie, and has nearly the same volume.", "The relaxed crystal is itself among the listed phases, one from the Materials Project, and the Materials Project or the COD lists a sample in its space group.", "No lower state came from starting with parallel or opposed spins."]}, "run_times": {"relaxation_and_ground_state": ["Our DFT code, r²SCAN single point, 7 runs (12 atoms): from 14 s (128 k-points, light settings) to 32 s (128 k-points, spin-polarised, light settings) on 4 vCPUs (AMD EPYC), summing to 2.8 min.", "Our DFT code, r²SCAN single point, 4 runs: from 13 s (12 atoms, 320 k-points) to 30 s (24 atoms, 64 k-points, spin-polarised, light settings) on 16 vCPUs (AMD EPYC), summing to 87 s.", "Our DFT code, r²SCAN relaxation (12 atoms, 144 k-points, 5 steps): 15 s on 16 vCPUs (AMD EPYC).", "Our DFT code, r²SCAN single point with band energies (12 atoms, 168 k-points, bands at 141 k-points): 11 s on 16 vCPUs (AMD EPYC)."]}}